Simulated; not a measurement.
{"formula": "BaZn(CO3)F2", "space_group": "P6_3/m", "property": "doping limits", "method": {"name": "r²SCAN supercells of the charged native defects, at one k-point, corrected for their size, and set against HSE06's band edges", "program": "VASP 6.6.1, with our DFT code for the band edges and the permittivity, and pydefect 0.10.1 for the correction", "known_error": "Where two crystals' limits differed by 0.75 eV or more, the one with the lower value had reached the higher measured carrier density in 26 of 26 p-type pairs, mostly against three oxides, and 36 of 47 n-type ones, and in wide gaps the limits can be too hopeful by 0.7 eV or more."}, "notes": ["A limit is the Fermi level at which the first of these native defects costs nothing, and says nothing of whether a dopant dissolves or is shallow. The growth may be as rich in F as the element is at 0 K, and isn't limited by the hot gas.", "Aligned by the mean electrostatic potential, HSE06's valence-band top lies 0.99 eV below r²SCAN's, and its conduction-band bottom 0.40 eV above r²SCAN's, whose gap is 5.76 eV with the supercell's settings. HSE06 can make a gap this wide too narrow, and both limits too hopeful. In our tests the limits were up to 0.7 eV too hopeful in main-group oxides and nitrides, and the gaps fell shortest in salts, while those of titanates and a tantalate were about right. The chemical potentials are bounded by the crystal's competing phases, calculated in our DFT code with r²SCAN at 0 K, and by O₂ at 1000 K and 1 bar, with free energies from CODATA and the NIST-JANAF tables. Any lower form of its own formula is ignored.", "The remaining notes are on the crystal's structure and ground state.", "The gap in r²SCAN is typically 20 to 30% too narrow, by our tests."], "structure": {"cell": {"a": 4.853, "c": 9.812}, "sites": [["Ba", "2b", 0, 0, 0], ["Zn", "2c", "1/3", "2/3", 0.25], ["C", "2d", "2/3", "1/3", 0.25], ["O", "6h", 0.3777, 0.1036, 0.25], ["F", "4f", "1/3", "2/3", 0.0456]], "relaxed_in": "r²SCAN", "starting_structure": "a measured one from the Crystallography Open Database"}, "values": {"host_band_gap_eV": 7.14, "p_type_limit_above_valence_band_eV": null, "n_type_limit_below_conduction_band_eV": null, "growth_for_these_limits": "the best for each doping"}, "ground_state": {"method": "r²SCAN", "program": "our DFT code", "energy_above_hull_meV_per_atom": 0, "magnetic_order": "none"}, "notes_on_the_results": {"notes": ["The limits are from vacancies of Ba, Zn, C, O and F; the vacancy of a whole CO₃ ion; interstitial Ba, Zn, C, O and F; the antisites F on O, F on Ba, F on Zn, F on C, O on Ba, O on Zn, O on C, Ba on F, Ba on O, Zn on F, Zn on O, C on F, C on O and O on F. Net charges are in brackets, with any spin. With its electrons paired, each is taken at its usual charges, or, if it has none, at growing charges of both signs, up to one that is too great for it, and beyond 4 only as far as its ions' full charges lead. Unpaired electrons are tried where one of those states has a level for them. A listed state needn't be the defect's stable one anywhere in the gap, and at a high charge may include carriers that the host traps beside it. No molecular ion was calculated as an interstitial. The supercell has 64 atoms, and its images lie 9.7 Å apart. There, at one mean-value k-point, away from Γ, VASP relaxed 181 defect structures with PBEsol, and then, with r²SCAN, each defect's best at each charge that it held. A relaxation stops, often at its first step in the second functional, once it is predicted to gain under 4 meV more in the first or 8 meV in the second, and that gain is counted. One that runs out of steps may have up to 50 meV left. The size correction (after Kumagai and Oba) uses a static permittivity of 7.8 to 11.6 by axis.", "p-type limit: not settled, since a calculation gave no energy for interstitial F (+), which might pin first. The structures that did settle put it at 1.66 eV or more, counted from the valence-band top into the gap. With the Fermi level at that value, the F vacancy (+) costs nothing. This is with chemical potentials, counted from the elements at 0 K, of −7.48 eV for Ba, −2.84 eV for Zn, −1.89 eV for C, −1.10 eV for O and −2.53 eV for F, in equilibrium with O₂ gas at 1000 K and 1 bar, solid BaF₂ from the Materials Project, solid CO₂ from the Materials Project and solid Ba₆Zn₇F₂₆ from the Materials Project.", "In that growth, with the Fermi level at the valence-band top, the formation energies, in the order in which the donors would pin it, are −1.66 eV for the F vacancy (+), −2.40 eV for the CO₃ vacancy (2+), −1.13 eV for F on O (+), −2.22 eV for the O vacancy (2+), −2.09 eV for Zn on F (3+), −1.61 eV for Zn on O (4+), −0.58 eV for interstitial Zn (2+), −0.86 eV for Ba on O (4+), −0.41 eV for Ba on F (3+), −0.05 eV for interstitial C (4+), 0.41 eV for Zn on O (3+, spin 1/2), 1.08 eV for C on F (4+, spin 1/2), 1.28 eV for interstitial C (3+, spin 1/2), 0.88 eV for Zn on F (2+, spin 1/2), 1.39 eV for C on F (3+), 1.25 eV for Zn on O (2+), 2.21 eV for C on O (3+, spin 1/2), 2.43 eV for Ba on O (3+, spin 1/2), 0.92 eV for the O vacancy (+, spin 1/2), 2.61 eV for interstitial Ba (2+), 3.15 eV for C on F (2+, spin 1/2), 3.67 eV for C on O (2+), 2.28 eV for the CO₃ vacancy (+, spin 1/2), 4.63 eV for Ba on F (2+, spin 1/2), 5.14 eV for O on Zn (2+, spin 1), 5.55 eV for Ba on O (2+), 3.58 eV for Zn on F (+), 3.81 eV for interstitial Zn (+, spin 1/2), 4.91 eV for O on Zn (+, spin 1/2), 5.81 eV for C on O (+, spin 1/2), 5.85 eV for Zn on O (+, spin 1/2), 6.27 eV for C on F (+, spin 1), 6.69 eV for O on C (+, spin 1/2), 6.99 eV for F on C (+), 7.46 eV for F on Zn (+), 8.00 eV for interstitial Ba (+, spin 1/2), 10.18 eV for Ba on F (+) and 10.44 eV for Ba on O (+, spin 1/2). Where a defect costs more at a greater charge, by these energies it never takes that charge with the Fermi level in the gap. For a lower form of interstitial C (4+), a lower form of C on F (+, spin 1), C on F (5+) and C on O (4+) there is only a rough estimate from PBEsol, by which each would pin the Fermi level later. Around the F vacancy (+), its nearest Zn (at first 2.01 Å away) moves about 0.2 Å outwards.", "n-type limit: not settled, since the atoms didn't settle around one form of F on Ba (3−), which might pin first. The structures that did settle put it at 2.63 eV or more, counted from the conduction-band bottom into the gap. With the Fermi level at that value, the Zn vacancy (2−) costs nothing. This is with chemical potentials, counted from the elements at 0 K, of −5.10 eV for Ba, −0.89 eV for Zn, 0.00 eV for C, −2.38 eV for O and −3.72 eV for F, in equilibrium with elemental C, solid BaF₂ from the Materials Project, solid ZnO from the Materials Project and solid BaCO₃ from the Materials Project.", "In that growth, with the Fermi level at the conduction-band bottom, the formation energies, in the order in which the acceptors would pin it, are −5.25 eV for the Zn vacancy (2−), −4.55 eV for the Ba vacancy (2−), −5.85 eV for F on Ba (3−), −7.19 eV for O on Ba (4−), −1.76 eV for O on F (−), −5.77 eV for F on Ba (4−, spin 1/2), −7.14 eV for O on Ba (5−, spin 1/2), −4.08 eV for O on Ba (3−, spin 1/2), −5.20 eV for the C vacancy (4−), −2.85 eV for the C vacancy (3−, spin 1/2), −1.88 eV for interstitial O (2−), −3.64 eV for O on Zn (4−), −2.58 eV for O on Zn (3−, spin 1/2), −0.72 eV for interstitial F (−), −1.11 eV for C on O (2−), −0.84 eV for F on Zn (2−, spin 1/2), −1.56 eV for F on C (4−, spin 1/2), −1.50 eV for O on C (4−), −0.32 eV for F on Ba (2−, spin 1/2), −0.15 eV for O on Zn (2−), 0.06 eV for the Zn vacancy (−, spin 1/2), 0.21 eV for the F vacancy (−), 0.69 eV for C on F (3−), 0.80 eV for O on C (3−, spin 1/2), 0.94 eV for F on C (3−), 0.69 eV for O on Ba (2−), 2.34 eV for Zn on F (4−, spin 1/2), 2.09 eV for Zn on F (3−), 1.42 eV for C on F (2−, spin 1/2), 3.73 eV for Zn on O (4−), 3.72 eV for Zn on O (3−, spin 1/2), 1.35 eV for interstitial O (−, spin 1/2), 1.40 eV for C on O (−, spin 1/2), 2.89 eV for Zn on F (2−, spin 1/2), 2.94 eV for O on C (2−), 3.70 eV for F on C (2−, spin 1/2), 4.11 eV for Zn on O (2−), 2.97 eV for Zn on F (−), 2.99 eV for C on F (−, spin 1), 9.90 eV for Ba on F (3−), 3.65 eV for O on Zn (−, spin 1/2), 3.83 eV for F on Zn (−), 10.60 eV for Ba on F (2−, spin 1/2), 5.73 eV for Zn on O (−, spin 1/2), 5.96 eV for O on Ba (−, spin 1/2), 6.17 eV for F on Ba (−), 6.31 eV for O on C (−, spin 1/2) and 8.89 eV for F on C (−). Where a defect costs more at a greater charge, by these energies it never takes that charge with the Fermi level in the gap. For a lower form of interstitial O (2−), F on Zn (3−), a lower form of F on C (3−), F on C (5−), a lower form of O on C (4−), O on C (6−), Ba on F (−), Ba on O (2−) and Ba on O (4−) there is only a rough estimate from PBEsol, by which each would pin the Fermi level later. Around the Zn vacancy (2−), its 2 nearest F (at first 2.01 Å away) move about 0.35 Å outwards, and its 3 nearest O (at first 2.02 Å away) move about 0.1 Å outwards.", "The F vacancy (2+), the O vacancy (3+), F on O (2+), F on Ba (+), F on Zn (3+), F on Zn (2+), F on C (3+), F on C (2+), O on Ba (2+), O on Ba (+), O on Zn (4+), O on Zn (3+), O on C (2+), Ba on O (5+), C on O (6+) and C on O (5+) are left out, since each doesn't hold that charge here, and takes electrons from the valence band or from distant atoms. C on O (4−) and C on O (3−) are left out, since each doesn't hold that charge here, and gives electrons to the conduction band or to distant atoms. Whether a defect holds a charge was tested only in PBEsol or r²SCAN, so a state that is left out might be held with the Fermi level between r²SCAN's band edge and HSE06's. A hole or an electron in a wide orbital that is made of a band's own states is taken to move with that band's edge from r²SCAN to HSE06. The formation energies above include that change, which is 1.97 eV for F on Zn (+), 0.99 eV for O on Zn (2+, spin 1) and 0.99 eV for O on C (+, spin 1/2)."]}, "run_times": {"this_property": ["Our DFT code, r²SCAN single point (16 atoms, 75 k-points): 8 s on 4 vCPUs (AMD EPYC).", "Our DFT code, HSE06 single point with band energies (16 atoms, 32 k-points, bands at 1 k-point): 26 s on 16 vCPUs (AMD EPYC).", "Our DFT code, r²SCAN single point with band energies (16 atoms, 108 k-points, bands at 4 k-points): 12 s on 4 vCPUs (AMD EPYC).", "Our DFT code, r²SCAN DFPT Γ-point phonons, permittivity and Born charges with their ground state (16 atoms, 75 k-points, further k-points of its own for the field's response): 21 s on 16 vCPUs (AMD EPYC).", "pydefect, finite-size charge corrections, 276 runs: 2 to 4 s each on 4 vCPUs, summing to 11 min.", "Our DFT code, r²SCAN DFPT permittivity and Born charges with their ground state (16 atoms, 75 k-points, further k-points of its own for the field's response): 8 s on 16 vCPUs (AMD EPYC).", "Our DFT code, RPA@r²SCAN dielectric matrix at one q-point with its ground state (16 atoms, 4 k-points, 835 empty bands, 150 eV screening cutoff): 12 s on 16 vCPUs (AMD EPYC).", "Our DFT code, DD-RSH-CAM single point (16 atoms, 32 k-points): 29 s on 16 vCPUs (AMD EPYC).", "Our DFT code, DD-RSH-CAM's screened stand-in single point with band energies (16 atoms, 32 k-points, bands at 1 k-point): 31 s on 16 vCPUs (AMD EPYC).", "Its runs, timed or not, include those on the perfect crystal, and any on an element, but not those behind its hull of competing phases."]}}